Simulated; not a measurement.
{"material": "amorphous Y₁O₀.₉₁N₀.₃₉ on GaN", "family": "amorphous insulators on GaN and silicon carbide", "design": {"channel": "GaN", "host": "Y", "guest": null, "share": 0.1, "nitrogen": 0.3}, "what": "one periodic stack of amorphous Y₁O₀.₉₁N₀.₃₉ and GaN(0001), with two interfaces", "formula": "Ga120Y46H18N140O48", "method": "Quenched from the melt with the learned potential PET-MAD, and partly relaxed in r²SCAN with the channel's inner planes held. The barriers use this stack's line-up, HSE06 edges for the channel, and dielectric-dependent PBE0 edges for the vibrating glass. The channel is two mirrored halves, whose backs are capped with hydrogen and face each other across a gap.", "check_against_measurements": {"summary": "Barriers for holes were compared with 18 photoemission values from three groups, mostly of simple oxides on GaN. A change of insulator within one group's values was 0.63 eV off, against 1.03 eV for predicting no change, but among the metal oxides alone it was hardly better than predicting no change. Barriers for electrons failed the same check (1.6 eV off, no better than no change), and oxynitrides, the interface's own dipole and the other properties are unchecked.", "properties": {"barrier for holes": {"bar": "missed, with an error in a change of 0.63 eV, where 0.5 was allowed and predicting no change gives 1.03", "least_change_taken_as_resolved": "0.65 eV"}}, "failed": {"barrier for electrons": "an error in a change of 1.63 eV, against a bar of 0.50 and 1.60 for predicting no change"}}, "known_limit": "Against 12 measured cases on GaN and SiC, ten of this method's conduction edges were within about 0.8 eV, as often high as low. MgO's was about 3 eV too low, and that of an oxide of Al and Ti 1.5 eV too high. So a change in the barrier for electrons between insulators was no better than predicting none.", "caveats": ["By our own rule, a cell is partly crystallised if its cations' strongest Bragg peak is over half a perfect crystal's. Glassy ones have 0.15 to 0.4 of it, and some lie between.", "The hybrid's gaps of these glasses can miss those of real films by about 2 eV either way. Silica's is 9.9 eV against a measured 8.9 (Afanas'ev and Stesmans, 2000), and MgO's barriers on GaN are 2.3 eV for holes and 0.1 for electrons, against a measured 1.2 and 2.8 (Supardan and colleagues, 2019)."], "quench_ps": 13.8, "partly_crystallised": false, "strongest_bragg_peak_of_the_cations": 0.44, "barriers_ev": {"electrons": 0.801, "holes": -0.515}, "r2scan_gap_at_one_k_point_ev": 1.334, "largest_force_left_ev_angstrom": 0.108, "structure_from_learned_potential": {"lattice_angstrom": [[9.567, 5.524, 0.0], [-9.567, 5.524, 0.0], [0.0, 0.0, 48.367]], "sites_fractional": [["Ga", 0.9957, 0.502, 0.5821], ["Ga", 0.1815, 0.8318, 0.5817], ["Ga", 0.9988, 0.9833, 0.5851], ["Ga", 0.1605, 0.326, 0.5819], ["Ga", 0.335, 0.6628, 0.5817], ["Ga", 0.3324, 0.1647, 0.5793], ["Ga", 0.4991, 0.4927, 0.5822], ["Ga", 0.6672, 0.8319, 0.579], ["Ga", 0.4977, 0.9999, 0.5679], ["Ga", 0.6641, 0.3311, 0.5786], ["Ga", 0.8371, 0.6682, 0.5727], ["Ga", 0.8287, 0.1575, 0.5832], ["N", 0.1683, 0.6607, 0.5677], ["N", 0.3308, 0.9994, 0.5641], ["N", 0.1596, 0.1567, 0.5683], ["N", 0.3333, 0.4954, 0.5683], ["N", 0.4985, 0.8305, 0.5659], ["N", 0.4984, 0.3313, 0.5661], ["N", 0.6655, 0.6633, 0.567], ["N", 0.8381, 0.9969, 0.5682], ["N", 0.6693, 0.1655, 0.5658], ["N", 0.8316, 0.498, 0.5658], ["N", 0.0109, 0.8293, 0.5665], ["N", 0.9915, 0.3306, 0.569], ["Ga", 0.1667, 0.6658, 0.5272], ["Ga", 0.3294, 0.0, 0.5243], ["Ga", 0.1646, 0.1652, 0.5276], ["Ga", 0.3328, 0.4985, 0.5275], ["Ga", 0.4992, 0.8293, 0.5249], ["Ga", 0.4993, 0.3334, 0.5262], ["Ga", 0.6646, 0.6653, 0.5257], ["Ga", 0.8358, 0.0009, 0.5274], ["Ga", 0.671, 0.1698, 0.525], ["Ga", 0.8342, 0.4989, 0.5254], ["Ga", 0.0035, 0.8359, 0.526], ["Ga", 0.9991, 0.3332, 0.5278], ["N", 0.0, 0.5, 0.5132], ["N", 0.1667, 0.8333, 0.5132], ["N", 0.0, 0.0, 0.5132], ["N", 0.1667, 0.3333, 0.5132], ["N", 0.3333, 0.6667, 0.5132], ["N", 0.3333, 0.1667, 0.5132], ["N", 0.5, 0.5, 0.5132], ["N", 0.6667, 0.8333, 0.5132], ["N", 0.5, 0.0, 0.5132], ["N", 0.6667, 0.3333, 0.5132], ["N", 0.8333, 0.6667, 0.5132], ["N", 0.8333, 0.1667, 0.5132], ["Ga", 0.0, 0.5, 0.4727], ["Ga", 0.1667, 0.8333, 0.4727], ["Ga", 0.0, 0.0, 0.4727], ["Ga", 0.1667, 0.3333, 0.4727], ["Ga", 0.3333, 0.6667, 0.4727], ["Ga", 0.3333, 0.1667, 0.4727], ["Ga", 0.5, 0.5, 0.4727], ["Ga", 0.6667, 0.8333, 0.4727], ["Ga", 0.5, 0.0, 0.4727], ["Ga", 0.6667, 0.3333, 0.4727], ["Ga", 0.8333, 0.6667, 0.4727], ["Ga", 0.8333, 0.1667, 0.4727], ["N", 0.1667, 0.6667, 0.4595], ["N", 0.3333, 1.0, 0.4595], ["N", 0.1667, 0.1667, 0.4595], ["N", 0.3333, 0.5, 0.4595], ["N", 0.5, 0.8333, 0.4595], ["N", 0.5, 0.3333, 0.4595], ["N", 0.6667, 0.6667, 0.4595], ["N", 0.8333, 1.0, 0.4595], ["N", 0.6667, 0.1667, 0.4595], ["N", 0.8333, 0.5, 0.4595], ["N", 0.0, 0.8333, 0.4595], ["N", 1.0, 0.3333, 0.4595], ["Ga", 0.1667, 0.6667, 0.419], ["Ga", 0.3333, 1.0, 0.419], ["Ga", 0.1667, 0.1667, 0.419], ["Ga", 0.3333, 0.5, 0.419], ["Ga", 0.5, 0.8333, 0.419], ["Ga", 0.5, 0.3333, 0.419], ["Ga", 0.6667, 0.6667, 0.419], ["Ga", 0.8333, 1.0, 0.419], ["Ga", 0.6667, 0.1667, 0.419], ["Ga", 0.8333, 0.5, 0.419], ["Ga", 0.0, 0.8333, 0.419], ["Ga", 1.0, 0.3333, 0.419], ["N", 0.0, 0.5, 0.4058], ["N", 0.1667, 0.8333, 0.4058], ["N", 0.0, 0.0, 0.4058], ["N", 0.1667, 0.3333, 0.4058], ["N", 0.3333, 0.6667, 0.4058], ["N", 0.3333, 0.1667, 0.4058], ["N", 0.5, 0.5, 0.4058], ["N", 0.6667, 0.8333, 0.4058], ["N", 0.5, 0.0, 0.4058], ["N", 0.6667, 0.3333, 0.4058], ["N", 0.8333, 0.6667, 0.4058], ["N", 0.8333, 0.1667, 0.4058], ["Ga", 0.0, 0.5, 0.3653], ["Ga", 0.1667, 0.8333, 0.3653], ["Ga", 0.0, 0.0, 0.3653], ["Ga", 0.1667, 0.3333, 0.3653], ["Ga", 0.3333, 0.6667, 0.3653], ["Ga", 0.3333, 0.1667, 0.3653], ["Ga", 0.5, 0.5, 0.3653], ["Ga", 0.6667, 0.8333, 0.3653], ["Ga", 0.5, 0.0, 0.3653], ["Ga", 0.6667, 0.3333, 0.3653], ["Ga", 0.8333, 0.6667, 0.3653], ["Ga", 0.8333, 0.1667, 0.3653], ["N", 0.1667, 0.6667, 0.3521], ["N", 0.3333, 1.0, 0.3521], ["N", 0.1667, 0.1667, 0.3521], ["N", 0.3333, 0.5, 0.3521], ["N", 0.5, 0.8333, 0.3521], ["N", 0.5, 0.3333, 0.3521], ["N", 0.6667, 0.6667, 0.3521], ["N", 0.8333, 1.0, 0.3521], ["N", 0.6667, 0.1667, 0.3521], ["N", 0.8333, 0.5, 0.3521], ["N", 0.0, 0.8333, 0.3521], ["N", 1.0, 0.3333, 0.3521], ["H", 0.3333, 1.0, 0.331], ["H", 0.1667, 0.1667, 0.331], ["H", 0.3333, 0.5, 0.331], ["H", 0.5, 0.8333, 0.331], ["H", 0.6667, 0.6667, 0.331], ["H", 0.6667, 0.1667, 0.331], ["H", 0.8333, 0.5, 0.331], ["H", 0.0, 0.8333, 0.331], ["H", 1.0, 0.3333, 0.331], ["Ga", 0.999, 0.5009, 0.0063], ["Ga", 0.1794, 0.8575, 0.9983], ["Ga", 0.989, 0.9996, 0.9968], ["Ga", 0.1765, 0.3324, 0.0002], ["Ga", 0.3275, 0.6671, 0.0008], ["Ga", 0.3274, 0.1495, 0.0007], ["Ga", 0.5033, 0.5059, 0.0001], ["Ga", 0.668, 0.8364, 0.0068], ["Ga", 0.5161, 1.0, 0.9975], ["Ga", 0.6488, 0.325, 0.9969], ["Ga", 0.8442, 0.67, 0.9989], ["Ga", 0.8393, 0.1786, 0.9991], ["N", 0.163, 0.6762, 0.0125], ["N", 0.3514, 0.0014, 0.015], ["N", 0.1625, 0.1584, 0.0126], ["N", 0.3355, 0.5041, 0.0134], ["N", 0.4971, 0.8279, 0.0145], ["N", 0.4891, 0.3318, 0.0132], ["N", 0.676, 0.6706, 0.0133], ["N", 0.8318, 0.0085, 0.0141], ["N", 0.671, 0.1728, 0.0127], ["N", 0.8259, 0.4937, 0.0122], ["N", 0.0039, 0.8405, 0.0124], ["N", 0.0109, 0.3389, 0.0139], ["Ga", 0.1675, 0.6699, 0.054], ["Ga", 0.336, 0.0003, 0.0543], ["Ga", 0.1662, 0.1649, 0.0532], ["Ga", 0.3337, 0.5003, 0.0537], ["Ga", 0.4984, 0.8337, 0.0546], ["Ga", 0.4986, 0.3326, 0.0534], ["Ga", 0.6679, 0.6657, 0.0543], ["Ga", 0.8354, 0.0028, 0.0544], ["Ga", 0.6665, 0.1672, 0.0529], ["Ga", 0.83, 0.4984, 0.0536], ["Ga", 0.001, 0.8349, 0.0529], ["Ga", 0.0013, 0.3324, 0.0544], ["N", 0.0, 0.5, 0.0669], ["N", 0.1667, 0.8333, 0.0669], ["N", 0.0, 0.0, 0.0669], ["N", 0.1667, 0.3333, 0.0669], ["N", 0.3333, 0.6667, 0.0669], ["N", 0.3333, 0.1667, 0.0669], ["N", 0.5, 0.5, 0.0669], ["N", 0.6667, 0.8333, 0.0669], ["N", 0.5, 0.0, 0.0669], ["N", 0.6667, 0.3333, 0.0669], ["N", 0.8333, 0.6667, 0.0669], ["N", 0.8333, 0.1667, 0.0669], ["Ga", 0.0, 0.5, 0.1074], ["Ga", 0.1667, 0.8333, 0.1074], ["Ga", 0.0, 0.0, 0.1074], ["Ga", 0.1667, 0.3333, 0.1074], ["Ga", 0.3333, 0.6667, 0.1074], ["Ga", 0.3333, 0.1667, 0.1074], ["Ga", 0.5, 0.5, 0.1074], ["Ga", 0.6667, 0.8333, 0.1074], ["Ga", 0.5, 0.0, 0.1074], ["Ga", 0.6667, 0.3333, 0.1074], ["Ga", 0.8333, 0.6667, 0.1074], ["Ga", 0.8333, 0.1667, 0.1074], ["N", 0.1667, 0.6667, 0.1206], ["N", 0.3333, 1.0, 0.1206], ["N", 0.1667, 0.1667, 0.1206], ["N", 0.3333, 0.5, 0.1206], ["N", 0.5, 0.8333, 0.1206], ["N", 0.5, 0.3333, 0.1206], ["N", 0.6667, 0.6667, 0.1206], ["N", 0.8333, 1.0, 0.1206], ["N", 0.6667, 0.1667, 0.1206], ["N", 0.8333, 0.5, 0.1206], ["N", 0.0, 0.8333, 0.1206], ["N", 1.0, 0.3333, 0.1206], ["Ga", 0.1667, 0.6667, 0.1611], ["Ga", 0.3333, 1.0, 0.1611], ["Ga", 0.1667, 0.1667, 0.1611], ["Ga", 0.3333, 0.5, 0.1611], ["Ga", 0.5, 0.8333, 0.1611], ["Ga", 0.5, 0.3333, 0.1611], ["Ga", 0.6667, 0.6667, 0.1611], ["Ga", 0.8333, 1.0, 0.1611], ["Ga", 0.6667, 0.1667, 0.1611], ["Ga", 0.8333, 0.5, 0.1611], ["Ga", 0.0, 0.8333, 0.1611], ["Ga", 1.0, 0.3333, 0.1611], ["N", 0.0, 0.5, 0.1743], ["N", 0.1667, 0.8333, 0.1743], ["N", 0.0, 0.0, 0.1743], ["N", 0.1667, 0.3333, 0.1743], ["N", 0.3333, 0.6667, 0.1743], ["N", 0.3333, 0.1667, 0.1743], ["N", 0.5, 0.5, 0.1743], ["N", 0.6667, 0.8333, 0.1743], ["N", 0.5, 0.0, 0.1743], ["N", 0.6667, 0.3333, 0.1743], ["N", 0.8333, 0.6667, 0.1743], ["N", 0.8333, 0.1667, 0.1743], ["Ga", 0.0, 0.5, 0.2148], ["Ga", 0.1667, 0.8333, 0.2148], ["Ga", 0.0, 0.0, 0.2148], ["Ga", 0.1667, 0.3333, 0.2148], ["Ga", 0.3333, 0.6667, 0.2148], ["Ga", 0.3333, 0.1667, 0.2148], ["Ga", 0.5, 0.5, 0.2148], ["Ga", 0.6667, 0.8333, 0.2148], ["Ga", 0.5, 0.0, 0.2148], ["Ga", 0.6667, 0.3333, 0.2148], ["Ga", 0.8333, 0.6667, 0.2148], ["Ga", 0.8333, 0.1667, 0.2148], ["N", 0.1667, 0.6667, 0.228], ["N", 0.3333, 1.0, 0.228], ["N", 0.1667, 0.1667, 0.228], ["N", 0.3333, 0.5, 0.228], ["N", 0.5, 0.8333, 0.228], ["N", 0.5, 0.3333, 0.228], ["N", 0.6667, 0.6667, 0.228], ["N", 0.8333, 1.0, 0.228], ["N", 0.6667, 0.1667, 0.228], ["N", 0.8333, 0.5, 0.228], ["N", 0.0, 0.8333, 0.228], ["N", 1.0, 0.3333, 0.228], ["H", 0.3333, 1.0, 0.2491], ["H", 0.1667, 0.1667, 0.2491], ["H", 0.3333, 0.5, 0.2491], ["H", 0.5, 0.8333, 0.2491], ["H", 0.6667, 0.6667, 0.2491], ["H", 0.6667, 0.1667, 0.2491], ["H", 0.8333, 0.5, 0.2491], ["H", 0.0, 0.8333, 0.2491], ["H", 1.0, 0.3333, 0.2491], ["Y", 0.3469, 0.5251, 0.9396], ["Y", 0.452, 0.7051, 0.8233], ["O", 0.6732, 0.3303, 0.6155], ["O", 0.9552, 0.0887, 0.6736], ["Y", 0.0207, 0.1907, 0.9368], ["O", 0.358, 0.683, 0.6197], ["O", 0.9641, 0.4249, 0.7575], ["O", 0.7553, 0.7348, 0.916], ["Y", 0.0227, 0.8698, 0.9398], ["Y", 0.1699, 0.6253, 0.6463], ["Y", 0.6011, 0.3408, 0.8727], ["O", 0.0484, 0.2201, 0.8553], ["Y", 0.7019, 0.5531, 0.7049], ["Y", 0.9683, 0.0847, 0.7172], ["Y", 0.1085, 0.0099, 0.7804], ["N", 0.2693, 0.9864, 0.8049], ["N", 0.5638, 0.1314, 0.6611], ["O", 0.2084, 0.3251, 0.9626], ["Y", 0.5234, 0.9589, 0.6318], ["O", 0.3603, 0.1876, 0.8621], ["O", 0.1253, 0.0314, 0.7336], ["O", 0.0271, 0.5164, 0.8674], ["N", 0.7026, 0.2093, 0.8577], ["O", 0.6096, 0.3853, 0.8257], ["Y", 0.1386, 0.2923, 0.6604], ["O", 0.1638, 0.1094, 0.9127], ["N", 0.6492, 0.8492, 0.851], ["N", 0.7894, 0.0923, 0.9089], ["Y", 0.694, 0.1929, 0.9386], ["N", 0.5824, 0.2982, 0.9596], ["Y", 0.3652, 0.8557, 0.9381], ["O", 0.6136, 0.1825, 0.7828], ["Y", 0.3271, 0.4923, 0.7111], ["Y", 0.7959, 0.3018, 0.647], ["O", 0.1604, 0.4018, 0.908], ["N", 0.1373, 0.7623, 0.7655], ["N", 0.4253, 0.5976, 0.7502], ["N", 0.2351, 0.9781, 0.964], ["N", 0.9238, 0.9836, 0.9594], ["Y", 0.5893, 0.0342, 0.6994], ["O", 0.4601, 0.8208, 0.7835], ["Y", 0.7999, 0.1878, 0.761], ["Y", 0.7049, 0.8912, 0.9362], ["Y", 0.9084, 0.2911, 0.8797], ["N", 0.0994, 0.7683, 0.6677], ["N", 0.3635, 0.5276, 0.8582], ["O", 0.0143, 0.4107, 0.6652], ["Y", 0.396, 0.2087, 0.8173], ["O", 0.907, 0.8893, 0.8059], ["O", 0.5293, 0.5563, 0.963], ["Y", 0.3369, 0.1622, 0.712], ["Y", 0.2418, 0.9521, 0.8744], ["N", 0.9007, 0.2103, 0.8048], ["O", 0.7888, 0.2217, 0.7132], ["Y", 0.8613, 0.0275, 0.8316], ["O", 0.3483, 0.1492, 0.6162], ["O", 0.7156, 0.6138, 0.7534], ["O", 0.3374, 0.8284, 0.8568], ["Y", 0.7659, 0.6568, 0.8227], ["Y", 0.1862, 0.9765, 0.6428], ["Y", 0.7658, 0.3176, 0.816], ["Y", 0.2527, 0.6177, 0.8803], ["O", 0.1358, 0.3109, 0.6184], ["N", 0.4589, 0.7439, 0.9104], ["O", 0.7332, 0.7147, 0.668], ["N", 0.7744, 0.9888, 0.7434], ["O", 0.4431, 0.0559, 0.9087], ["N", 0.9719, 0.9005, 0.6219], ["Y", 0.6779, 0.5156, 0.9381], ["Y", 0.5867, 0.6653, 0.8818], ["O", 0.7381, 0.4577, 0.6672], ["O", 0.7721, 0.4135, 0.907], ["O", 0.7274, 0.5817, 0.8659], ["N", 0.5688, 0.9759, 0.9607], ["O", 0.773, 0.1161, 0.6207], ["Y", 0.5108, 0.6497, 0.645], ["Y", 0.4847, 0.454, 0.7658], ["O", 0.6401, 0.8263, 0.6161], ["O", 0.261, 0.8591, 0.617], ["O", 0.8994, 0.5729, 0.8087], ["O", 0.8756, 0.6648, 0.9614], ["Y", 0.1326, 0.3483, 0.8146], ["N", 0.4758, 0.3935, 0.7189], ["Y", 0.8137, 0.9351, 0.6458], ["O", 0.2967, 0.6611, 0.9632], ["Y", 0.5824, 0.9817, 0.8762], ["O", 0.1302, 0.7902, 0.9088], ["O", 0.8794, 0.2431, 0.9629], ["O", 0.4674, 0.3985, 0.9087], ["Y", 0.637, 0.7815, 0.7629], ["O", 0.9178, 0.5966, 0.7167], ["Y", 0.4146, 0.982, 0.7711], ["Y", 0.2464, 0.6303, 0.7631], ["Y", 0.8883, 0.6632, 0.6462], ["O", 0.2136, 0.5834, 0.8086], ["Y", 0.5032, 0.2971, 0.6444], ["O", 0.5824, 0.6376, 0.8015], ["N", 0.3911, 0.9925, 0.7238], ["O", 0.317, 0.5218, 0.6672], ["O", 0.0462, 0.7989, 0.8534], ["Y", 0.3678, 0.1759, 0.9353], ["Y", 0.9354, 0.632, 0.8842], ["Y", 0.257, 0.3069, 0.8796], ["O", 0.5727, 0.8739, 0.667], ["Y", 0.9127, 0.5941, 0.7621], ["O", 0.5164, 0.4872, 0.6203], ["Y", 0.1377, 0.7456, 0.8169], ["Y", 0.9807, 0.4271, 0.7103], ["N", 0.2593, 0.2618, 0.7924], ["Y", 0.1596, 0.7942, 0.7147], ["O", 0.9804, 0.5472, 0.6192], ["O", 0.2022, 0.6175, 0.717], ["O", 0.2778, 0.1795, 0.6698], ["O", 0.1165, 0.3117, 0.7124]]}, "structure_after_r2scan": {"lattice_angstrom": [[9.567, 5.524, 0.0], [-9.567, 5.524, 0.0], [0.0, 0.0, 48.367]], "sites_fractional": [["Ga", 0.9954, 0.5041, 0.5824], ["Ga", 0.1813, 0.8329, 0.5818], ["Ga", 0.9975, 0.9834, 0.5851], ["Ga", 0.1595, 0.326, 0.582], ["Ga", 0.3332, 0.6625, 0.5818], ["Ga", 0.3318, 0.1658, 0.5793], ["Ga", 0.4988, 0.4933, 0.5824], ["Ga", 0.6659, 0.832, 0.5793], ["Ga", 0.4967, 0.0003, 0.5688], ["Ga", 0.6641, 0.3322, 0.5794], ["Ga", 0.8381, 0.6705, 0.5744], ["Ga", 0.8274, 0.158, 0.5836], ["N", 0.168, 0.662, 0.5675], ["N", 0.3307, 0.0007, 0.5641], ["N", 0.159, 0.1577, 0.5681], ["N", 0.3326, 0.4955, 0.5683], ["N", 0.4974, 0.8308, 0.5659], ["N", 0.4988, 0.3321, 0.5662], ["N", 0.6657, 0.6641, 0.5671], ["N", 0.8366, 0.9974, 0.5683], ["N", 0.6682, 0.1661, 0.5661], ["N", 0.8309, 0.4995, 0.5661], ["N", 0.0111, 0.8305, 0.5664], ["N", 0.9909, 0.3318, 0.5691], ["Ga", 0.1666, 0.6659, 0.5273], ["Ga", 0.3297, 0.0002, 0.5246], ["Ga", 0.1645, 0.1652, 0.5278], ["Ga", 0.3328, 0.4985, 0.5277], ["Ga", 0.4991, 0.8297, 0.5253], ["Ga", 0.4994, 0.3336, 0.5265], ["Ga", 0.665, 0.6653, 0.5263], ["Ga", 0.8358, 0.0011, 0.5278], ["Ga", 0.6708, 0.1698, 0.5255], ["Ga", 0.834, 0.4994, 0.526], ["Ga", 0.0033, 0.8355, 0.5263], ["Ga", 0.9989, 0.3334, 0.5282], ["N", 0.0, 0.5, 0.5132], ["N", 0.1667, 0.8333, 0.5132], ["N", 0.0, 0.0, 0.5132], ["N", 0.1667, 0.3333, 0.5132], ["N", 0.3333, 0.6667, 0.5132], ["N", 0.3333, 0.1667, 0.5132], ["N", 0.5, 0.5, 0.5132], ["N", 0.6667, 0.8333, 0.5132], ["N", 0.5, 0.0, 0.5132], ["N", 0.6667, 0.3333, 0.5132], ["N", 0.8333, 0.6667, 0.5132], ["N", 0.8333, 0.1667, 0.5132], ["Ga", 0.0, 0.5, 0.4727], ["Ga", 0.1667, 0.8333, 0.4727], ["Ga", 0.0, 0.0, 0.4727], ["Ga", 0.1667, 0.3333, 0.4727], ["Ga", 0.3333, 0.6667, 0.4727], ["Ga", 0.3333, 0.1667, 0.4727], ["Ga", 0.5, 0.5, 0.4727], ["Ga", 0.6667, 0.8333, 0.4727], ["Ga", 0.5, 0.0, 0.4727], ["Ga", 0.6667, 0.3333, 0.4727], ["Ga", 0.8333, 0.6667, 0.4727], ["Ga", 0.8333, 0.1667, 0.4727], ["N", 0.1667, 0.6667, 0.4595], ["N", 0.3333, 1.0, 0.4595], ["N", 0.1667, 0.1667, 0.4595], ["N", 0.3333, 0.5, 0.4595], ["N", 0.5, 0.8333, 0.4595], ["N", 0.5, 0.3333, 0.4595], ["N", 0.6667, 0.6667, 0.4595], ["N", 0.8333, 1.0, 0.4595], ["N", 0.6667, 0.1667, 0.4595], ["N", 0.8333, 0.5, 0.4595], ["N", 0.0, 0.8333, 0.4595], ["N", 1.0, 0.3333, 0.4595], ["Ga", 0.1667, 0.6667, 0.419], ["Ga", 0.3333, 1.0, 0.419], ["Ga", 0.1667, 0.1667, 0.419], ["Ga", 0.3333, 0.5, 0.419], ["Ga", 0.5, 0.8333, 0.419], ["Ga", 0.5, 0.3333, 0.419], ["Ga", 0.6667, 0.6667, 0.419], ["Ga", 0.8333, 1.0, 0.419], ["Ga", 0.6667, 0.1667, 0.419], ["Ga", 0.8333, 0.5, 0.419], ["Ga", 0.0, 0.8333, 0.419], ["Ga", 1.0, 0.3333, 0.419], ["N", 0.0, 0.5, 0.4058], ["N", 0.1667, 0.8333, 0.4058], ["N", 0.0, 0.0, 0.4058], ["N", 0.1667, 0.3333, 0.4058], ["N", 0.3333, 0.6667, 0.4058], ["N", 0.3333, 0.1667, 0.4058], ["N", 0.5, 0.5, 0.4058], ["N", 0.6667, 0.8333, 0.4058], ["N", 0.5, 0.0, 0.4058], ["N", 0.6667, 0.3333, 0.4058], ["N", 0.8333, 0.6667, 0.4058], ["N", 0.8333, 0.1667, 0.4058], ["Ga", 0.0, 0.5, 0.3653], ["Ga", 0.1667, 0.8333, 0.3653], ["Ga", 0.0, 0.0, 0.3653], ["Ga", 0.1667, 0.3333, 0.3653], ["Ga", 0.3333, 0.6667, 0.3653], ["Ga", 0.3333, 0.1667, 0.3653], ["Ga", 0.5, 0.5, 0.3653], ["Ga", 0.6667, 0.8333, 0.3653], ["Ga", 0.5, 0.0, 0.3653], ["Ga", 0.6667, 0.3333, 0.3653], ["Ga", 0.8333, 0.6667, 0.3653], ["Ga", 0.8333, 0.1667, 0.3653], ["N", 0.1667, 0.6667, 0.3521], ["N", 0.3333, 1.0, 0.3521], ["N", 0.1667, 0.1667, 0.3521], ["N", 0.3333, 0.5, 0.3521], ["N", 0.5, 0.8333, 0.3521], ["N", 0.5, 0.3333, 0.3521], ["N", 0.6667, 0.6667, 0.3521], ["N", 0.8333, 1.0, 0.3521], ["N", 0.6667, 0.1667, 0.3521], ["N", 0.8333, 0.5, 0.3521], ["N", 0.0, 0.8333, 0.3521], ["N", 1.0, 0.3333, 0.3521], ["H", 0.3333, 1.0, 0.331], ["H", 0.1667, 0.1667, 0.331], ["H", 0.3333, 0.5, 0.331], ["H", 0.5, 0.8333, 0.331], ["H", 0.6667, 0.6667, 0.331], ["H", 0.6667, 0.1667, 0.331], ["H", 0.8333, 0.5, 0.331], ["H", 0.0, 0.8333, 0.331], ["H", 1.0, 0.3333, 0.331], ["Ga", 0.9987, 0.5013, 0.0055], ["Ga", 0.1793, 0.8589, 0.9982], ["Ga", 0.9881, 0.001, 0.9966], ["Ga", 0.1763, 0.3334, 0.0001], ["Ga", 0.3279, 0.6679, 0.0003], ["Ga", 0.326, 0.1486, 0.9994], ["Ga", 0.5031, 0.5067, 0.9998], ["Ga", 0.6684, 0.8378, 0.0057], ["Ga", 0.516, 0.0002, 0.9971], ["Ga", 0.6472, 0.3251, 0.9966], ["Ga", 0.8443, 0.6709, 0.9986], ["Ga", 0.8389, 0.1797, 0.999], ["N", 0.163, 0.6764, 0.0123], ["N", 0.3514, 0.0022, 0.0148], ["N", 0.1626, 0.1596, 0.0124], ["N", 0.3357, 0.5052, 0.0133], ["N", 0.4973, 0.8284, 0.0142], ["N", 0.4883, 0.3321, 0.0129], ["N", 0.6761, 0.6718, 0.0131], ["N", 0.8313, 0.0097, 0.014], ["N", 0.6704, 0.1733, 0.0126], ["N", 0.8261, 0.4945, 0.012], ["N", 0.0036, 0.8412, 0.0123], ["N", 0.0108, 0.3399, 0.0138], ["Ga", 0.1674, 0.67, 0.0536], ["Ga", 0.3363, 0.0006, 0.054], ["Ga", 0.1662, 0.1649, 0.0529], ["Ga", 0.3338, 0.5004, 0.0535], ["Ga", 0.4985, 0.8336, 0.0542], ["Ga", 0.498, 0.3324, 0.053], ["Ga", 0.668, 0.6662, 0.0539], ["Ga", 0.8351, 0.0028, 0.0541], ["Ga", 0.6664, 0.1673, 0.0527], ["Ga", 0.8299, 0.4984, 0.0533], ["Ga", 0.0009, 0.8351, 0.0527], ["Ga", 0.0014, 0.3327, 0.0542], ["N", 0.0, 0.5, 0.0669], ["N", 0.1667, 0.8333, 0.0669], ["N", 0.0, 0.0, 0.0669], ["N", 0.1667, 0.3333, 0.0669], ["N", 0.3333, 0.6667, 0.0669], ["N", 0.3333, 0.1667, 0.0669], ["N", 0.5, 0.5, 0.0669], ["N", 0.6667, 0.8333, 0.0669], ["N", 0.5, 0.0, 0.0669], ["N", 0.6667, 0.3333, 0.0669], ["N", 0.8333, 0.6667, 0.0669], ["N", 0.8333, 0.1667, 0.0669], ["Ga", 0.0, 0.5, 0.1074], ["Ga", 0.1667, 0.8333, 0.1074], ["Ga", 0.0, 0.0, 0.1074], ["Ga", 0.1667, 0.3333, 0.1074], ["Ga", 0.3333, 0.6667, 0.1074], ["Ga", 0.3333, 0.1667, 0.1074], ["Ga", 0.5, 0.5, 0.1074], ["Ga", 0.6667, 0.8333, 0.1074], ["Ga", 0.5, 0.0, 0.1074], ["Ga", 0.6667, 0.3333, 0.1074], ["Ga", 0.8333, 0.6667, 0.1074], ["Ga", 0.8333, 0.1667, 0.1074], ["N", 0.1667, 0.6667, 0.1206], ["N", 0.3333, 1.0, 0.1206], ["N", 0.1667, 0.1667, 0.1206], ["N", 0.3333, 0.5, 0.1206], ["N", 0.5, 0.8333, 0.1206], ["N", 0.5, 0.3333, 0.1206], ["N", 0.6667, 0.6667, 0.1206], ["N", 0.8333, 1.0, 0.1206], ["N", 0.6667, 0.1667, 0.1206], ["N", 0.8333, 0.5, 0.1206], ["N", 0.0, 0.8333, 0.1206], ["N", 1.0, 0.3333, 0.1206], ["Ga", 0.1667, 0.6667, 0.1611], ["Ga", 0.3333, 1.0, 0.1611], ["Ga", 0.1667, 0.1667, 0.1611], ["Ga", 0.3333, 0.5, 0.1611], ["Ga", 0.5, 0.8333, 0.1611], ["Ga", 0.5, 0.3333, 0.1611], ["Ga", 0.6667, 0.6667, 0.1611], ["Ga", 0.8333, 1.0, 0.1611], ["Ga", 0.6667, 0.1667, 0.1611], ["Ga", 0.8333, 0.5, 0.1611], ["Ga", 0.0, 0.8333, 0.1611], ["Ga", 1.0, 0.3333, 0.1611], ["N", 0.0, 0.5, 0.1743], ["N", 0.1667, 0.8333, 0.1743], ["N", 0.0, 0.0, 0.1743], ["N", 0.1667, 0.3333, 0.1743], ["N", 0.3333, 0.6667, 0.1743], ["N", 0.3333, 0.1667, 0.1743], ["N", 0.5, 0.5, 0.1743], ["N", 0.6667, 0.8333, 0.1743], ["N", 0.5, 0.0, 0.1743], ["N", 0.6667, 0.3333, 0.1743], ["N", 0.8333, 0.6667, 0.1743], ["N", 0.8333, 0.1667, 0.1743], ["Ga", 0.0, 0.5, 0.2148], ["Ga", 0.1667, 0.8333, 0.2148], ["Ga", 0.0, 0.0, 0.2148], ["Ga", 0.1667, 0.3333, 0.2148], ["Ga", 0.3333, 0.6667, 0.2148], ["Ga", 0.3333, 0.1667, 0.2148], ["Ga", 0.5, 0.5, 0.2148], ["Ga", 0.6667, 0.8333, 0.2148], ["Ga", 0.5, 0.0, 0.2148], ["Ga", 0.6667, 0.3333, 0.2148], ["Ga", 0.8333, 0.6667, 0.2148], ["Ga", 0.8333, 0.1667, 0.2148], ["N", 0.1667, 0.6667, 0.228], ["N", 0.3333, 1.0, 0.228], ["N", 0.1667, 0.1667, 0.228], ["N", 0.3333, 0.5, 0.228], ["N", 0.5, 0.8333, 0.228], ["N", 0.5, 0.3333, 0.228], ["N", 0.6667, 0.6667, 0.228], ["N", 0.8333, 1.0, 0.228], ["N", 0.6667, 0.1667, 0.228], ["N", 0.8333, 0.5, 0.228], ["N", 0.0, 0.8333, 0.228], ["N", 1.0, 0.3333, 0.228], ["H", 0.3333, 1.0, 0.2491], ["H", 0.1667, 0.1667, 0.2491], ["H", 0.3333, 0.5, 0.2491], ["H", 0.5, 0.8333, 0.2491], ["H", 0.6667, 0.6667, 0.2491], ["H", 0.6667, 0.1667, 0.2491], ["H", 0.8333, 0.5, 0.2491], ["H", 0.0, 0.8333, 0.2491], ["H", 1.0, 0.3333, 0.2491], ["Y", 0.3466, 0.5249, 0.9389], ["Y", 0.447, 0.7052, 0.823], ["O", 0.6733, 0.3332, 0.6163], ["O", 0.946, 0.0882, 0.6731], ["Y", 0.0203, 0.194, 0.9365], ["O", 0.3514, 0.6785, 0.6196], ["O", 0.9517, 0.4246, 0.7566], ["O", 0.7552, 0.7365, 0.9154], ["Y", 0.0234, 0.8745, 0.9395], ["Y", 0.1667, 0.6234, 0.6474], ["Y", 0.5984, 0.342, 0.8719], ["O", 0.0466, 0.2223, 0.8538], ["Y", 0.694, 0.5532, 0.7051], ["Y", 0.9605, 0.0821, 0.7168], ["Y", 0.1038, 0.9953, 0.7791], ["N", 0.2694, 0.9867, 0.8057], ["N", 0.553, 0.1264, 0.6606], ["O", 0.206, 0.3284, 0.9625], ["Y", 0.5164, 0.9551, 0.632], ["O", 0.3564, 0.1896, 0.862], ["O", 0.116, 0.023, 0.7318], ["O", 0.024, 0.5185, 0.868], ["N", 0.7003, 0.2105, 0.8573], ["O", 0.6045, 0.3841, 0.8252], ["Y", 0.1305, 0.2899, 0.6606], ["O", 0.1613, 0.1126, 0.9133], ["N", 0.6471, 0.8521, 0.8502], ["N", 0.7894, 0.0957, 0.9087], ["Y", 0.6946, 0.1967, 0.9381], ["N", 0.5806, 0.2989, 0.9593], ["Y", 0.3669, 0.8567, 0.9375], ["O", 0.6132, 0.1853, 0.7816], ["Y", 0.3167, 0.4898, 0.7113], ["Y", 0.785, 0.2935, 0.6488], ["O", 0.1574, 0.4014, 0.9076], ["N", 0.1263, 0.7673, 0.7658], ["N", 0.4178, 0.599, 0.7496], ["N", 0.2353, 0.9823, 0.9643], ["N", 0.9217, 0.985, 0.9593], ["Y", 0.5822, 0.0318, 0.6995], ["O", 0.456, 0.822, 0.7832], ["Y", 0.7953, 0.1892, 0.7598], ["Y", 0.7051, 0.895, 0.9351], ["Y", 0.907, 0.2915, 0.8787], ["N", 0.0966, 0.7702, 0.6675], ["N", 0.3634, 0.5311, 0.8588], ["O", 0.0074, 0.411, 0.6647], ["Y", 0.3877, 0.2105, 0.817], ["O", 0.9027, 0.8851, 0.8045], ["O", 0.5286, 0.5588, 0.9629], ["Y", 0.3292, 0.1604, 0.7118], ["Y", 0.2399, 0.952, 0.8733], ["N", 0.8937, 0.2065, 0.8034], ["O", 0.7805, 0.225, 0.7112], ["Y", 0.8597, 0.0259, 0.8301], ["O", 0.3443, 0.1527, 0.616], ["O", 0.7075, 0.6148, 0.7527], ["O", 0.3356, 0.8277, 0.8568], ["Y", 0.7558, 0.6493, 0.8217], ["Y", 0.1843, 0.9771, 0.6427], ["Y", 0.7615, 0.3174, 0.8151], ["Y", 0.2501, 0.619, 0.8802], ["O", 0.132, 0.3072, 0.6183], ["N", 0.4605, 0.7479, 0.9103], ["O", 0.7271, 0.7118, 0.6676], ["N", 0.7621, 0.9872, 0.7415], ["O", 0.442, 0.0568, 0.9081], ["N", 0.9676, 0.8974, 0.6215], ["Y", 0.6761, 0.5178, 0.9376], ["Y", 0.5865, 0.6698, 0.881], ["O", 0.7308, 0.4542, 0.6678], ["O", 0.7661, 0.4157, 0.9067], ["O", 0.7231, 0.5819, 0.8652], ["N", 0.5692, 0.9772, 0.9605], ["O", 0.7678, 0.1148, 0.6206], ["Y", 0.5044, 0.647, 0.6453], ["Y", 0.4767, 0.4548, 0.765], ["O", 0.6346, 0.8236, 0.6161], ["O", 0.2666, 0.8659, 0.6164], ["O", 0.8924, 0.5691, 0.8082], ["O", 0.8746, 0.666, 0.9611], ["Y", 0.1242, 0.3452, 0.8125], ["N", 0.4666, 0.3931, 0.7182], ["Y", 0.8071, 0.9295, 0.6462], ["O", 0.2971, 0.6623, 0.9627], ["Y", 0.5798, 0.9845, 0.8751], ["O", 0.1287, 0.7945, 0.9082], ["O", 0.8782, 0.2461, 0.963], ["O", 0.4628, 0.3999, 0.9091], ["Y", 0.6301, 0.782, 0.7624], ["O", 0.9107, 0.5993, 0.7163], ["Y", 0.4161, 0.987, 0.7715], ["Y", 0.2467, 0.6398, 0.7627], ["Y", 0.8854, 0.6596, 0.6473], ["O", 0.2088, 0.5824, 0.8077], ["Y", 0.4985, 0.2962, 0.645], ["O", 0.5747, 0.6362, 0.8008], ["N", 0.3865, 0.994, 0.724], ["O", 0.3086, 0.5202, 0.6671], ["O", 0.0438, 0.7985, 0.8531], ["Y", 0.3678, 0.1772, 0.9341], ["Y", 0.9317, 0.6349, 0.8841], ["Y", 0.2536, 0.3094, 0.879], ["O", 0.5665, 0.8702, 0.6668], ["Y", 0.9047, 0.5946, 0.7618], ["O", 0.5139, 0.4876, 0.6202], ["Y", 0.1315, 0.7433, 0.8166], ["Y", 0.9729, 0.4305, 0.7099], ["N", 0.2532, 0.2604, 0.7909], ["Y", 0.1516, 0.7989, 0.7151], ["O", 0.9838, 0.556, 0.6187], ["O", 0.1942, 0.6199, 0.7168], ["O", 0.2704, 0.1781, 0.6695], ["O", 0.1058, 0.3097, 0.712]]}, "definitions": "The barrier for holes is the channel's valence edge less the insulator's, and that for electrons is the insulator's conduction edge less the channel's. By our own rule, the glass's valence edge passes over one filled level for every 20 anions, which in oxides usually puts it 0.2 to 0.7 eV under the highest, and with nitrogen can put it further. Its conduction edge passes over up to as many empty levels that are spread over fewer than ten atoms.", "run_times": ["r²SCAN and HSE06 on the channel's crystal (4 atoms): 11 s on 16 vCPUs (Intel Xeon).", "melt, quench and vibrations of the glass with PET-MAD, 6 runs (99 atoms): 997 to 1,136 s each on 4 vCPUs (Intel Xeon).", "r²SCAN relaxation of the glass in the DFT code, 6 runs (99 atoms): 90 to 743 s each on 16 vCPUs (AMD EPYC).", "levels of the glass in the DFT code, once with HSE06 and twice with dielectric-dependent PBE0, 6 runs (99 atoms): 201 to 365 s each on 16 vCPUs (AMD EPYC).", "melt and quench of the insulator on the channel with PET-MAD, 10 runs (282 atoms): 809 to 3,004 s each on 16 vCPUs (AMD EPYC, Intel Xeon).", "r²SCAN relaxation of the stack in the DFT code, 10 runs (372 atoms): 436 to 1,652 s each on 16 vCPUs (AMD EPYC, Intel Xeon)."]}